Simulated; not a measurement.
{"formula": "RbAgPS3", "space_group": "C2/m", "property": "Bader charges", "method": {"name": "r²SCAN+rVV10, with Bader's analysis of the density", "program": "our DFT code", "known_error": "In our tests on over 100 crystals, our DFT code's and VASP's mean charges of an element differed by 0.01 e in the median, and by about 0.3 e at most, in perchlorates, where our DFT code's match a calculation with all the electrons."}, "notes": ["Sites are numbered by element in the order of the structure's list, and are given only where an element's atoms differ by 0.05 e or more.", "A Bader charge is not an oxidation state: in a salt it's usually smaller, and in an alloy it also counts how the atoms share the space.", "Our own script averages the atoms' charges, and gives any maximum of the density on a bond between two like atoms of a non-metal or metalloid to those atoms.", "The remaining notes are on the crystal's structure and ground state.", "r²SCAN+rVV10 puts Cu's and Ag's filled d levels too high, so such a compound's gap is typically 0.6 to 1.1 eV too narrow, and can close."], "values": {"mean_charges_e": {"Rb": 0.83, "Ag": 0.34, "P": 1.32, "S": -0.83}, "charges_of_unlike_sites_e": {"S1": -0.96, "S2": -0.77}, "mean_basin_volumes_Å3": {"Rb": 26.1, "Ag": 25.0, "P": 11.0, "S": 29.0}}, "structure": {"cell": {"a": 11.937, "b": 6.913, "c": 7.965, "beta": 114.81}, "sites": [["Rb", "4i", 0.1978, 0, 0.7246], ["Ag", "4g", 0, 0.2347, 0], ["P", "4i", 0.4772, 0, 0.3464], ["S", "4i", 0.2953, 0, 0.1974], ["S", "8j", 0.0662, 0.2535, 0.3238]], "relaxed_in": "r²SCAN+rVV10", "starting_structure": "a calculated one from the Open Quantum Materials Database"}, "ground_state": {"method": "r²SCAN+rVV10", "program": "our DFT code", "energy_above_hull_meV_per_atom": 0, "magnetic_order": "none"}, "run_times": {"this_property": ["Our DFT code, r²SCAN+rVV10 single point with Bader charges (12 atoms, 144 k-points): 11 s on 16 vCPUs (AMD EPYC)."]}}